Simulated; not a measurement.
{"what": "the As 3d and Ga 2p XPS lines at a defect", "defect": "a dangling bond on As, backed by three Ga", "place": "1.1 Å into the GaAs from interface 2, the lower (110) face of GaAs under HfO₂", "stack": "HfO₂ on GaAs(110)", "model": "The clean cell has 217 atoms and is 11.3 × 12.0 Å in the plane. It repeats 16 Å of GaAs and 11 Å of amorphous HfO₂, with no vacuum. The cell is a periodic stack of 16 Å of GaAs(110), at its own r²SCAN lattice in the plane, and 11 Å of amorphous HfO₂, of about 9.7 g/cm³. The channel's two faces have 10 As–Hf, 10 Ga–O, 2 Ga–H and 2 As–H bonds. The film has just enough oxygen to close every shell. The learned potentials NEP89 and PET-MAD melted the film and cooled it over about 160 ps, with restraints that kept the faces' chosen bonds, the layers and a small dipole, and kept it from crystallising. It was chosen from several such quenches for a clean gap and a weak field in the channel, in r²SCAN. r²SCAN made and undid 12 defects in it, to let it settle, and relaxed its atoms and its period. A real interface has many local structures, and this is only one model. Its faces' As was allowed to bond to the film's metal but not to O, which sets a large dipole. One As atom there is threefold. In HSE06 the film's bands, and probably its defects' levels with them, lie 1.1 eV lower against the channel than on a cation-terminated (001) face, and the barrier for electrons is 1.0 eV in place of 2.1.", "method": "XPS binding energies by ΔSCF in VASP 6.6.1, with plane waves to 420 eV and PAW potentials, in the screened hybrid HSE06, the meta-GGA r²SCAN and the GGA PBEsol, each self-consistent. A binding energy is the total energy with one core electron taken from one atom, less the ground state's, with the atoms held. The valence electrons relax about the hole. The hole is spherical and has no spin, and the other core electrons are frozen, so there are no multiplets, spin–orbit splittings, satellites or widths. The structures were relaxed beforehand in our DFT code's HSE06. The runs have the one k-point (¼, ¼, ¼). The electron leaves the cell, and the hole's periodic images are removed by this study's own solution of Komsa and Pasquarello's model, with the layers' calculated optical permittivities. That leaves a lone hole at its nearest interface, with the thick layer on each side going on for ever, and with any layer of under 8.5 Å between them as it is. No layer has free carriers. The defect has the lowest form that a search found near its site, from starts that were built by rule or proposed by learned potentials. It's named as it was built, and its bonds show what it became. Only a few of the added and near atoms have a hole. Most near ones were picked for a bond to an added atom or for the largest change of their potential in our DFT code, so they aren't typical. Each charge has the spin that a search for lower electronic states found in our DFT code, and keeps it with the hole. Of the charges that stayed at the defect, those given are up to three that HSE06 has lowest as the Fermi level crosses the gap of GaAs, with the one at its top, and the neutral one of a bare O vacancy. None under −4 was tried, and those over +4 only for some impurities and added protons. The defect's own images are removed by that model too, with static permittivities, and its cell is lined up with the clean stack at the far atoms. The PAW files are As_GW, Ga_d, H, Hf_sv_GW and O. VASP's warning from BRMIX comes once, as a charged cell's run starts from neutral atoms' densities, and is harmless there. Where mixing didn't settle, a run went on by direct minimisation, and any error from FEXCP is that first try's.", "known_errors": "Against measurements, this study's HSE06 values (r²SCAN's at metals) were off on average by 0.32 eV (28.4%) in 55 shifts of atoms at interfaces or defects (with the right sign in 50 of the 51 of 0.3 eV or more), 0.33 eV (12.1%) in 16 shifts between layers (with the right sign in 16 of the 16 of 0.3 eV or more) and 0.42 eV (42% of a typical shift of 1 eV) in 38 lines counted from another element's or from a metal's Fermi level. Our marks are 25% with nine right signs in ten for each of the first two groups, and 0.5 eV for the third. By those, the first misses. Without GeO₂'s values, whose miss led us to change Ge's PAW file, the first group was 0.29 eV (26.6%) off, and the first misses. 49 more measured values have no calculated one. A measured peak's assignment to a bonding is itself often inferred, and some were measured on another shell, as Ga's and Ge's 3d. Of the shifts in the first two groups, As's 2 were 0.53 eV (54%) off; Ga's 6 were 0.39 eV (55%) off, too small. As a test of the frozen core, HSE06's shifts between gas molecules were set against all-electron ΔSCF in PySCF: As 3d was, in one shift, 0.16 eV (4%) too large; Ga 2p was, on average over 2 shifts, 0.08 eV (5%) too large. In r²SCAN, a cell of twice the area moved six shifts in three clean stacks by up to 0.04 eV (4% of a shift of 1 eV), and a 4 × 4 mesh of k-points by up to 0.01. A shift between two layers includes this model's interface dipole. Its error can only be judged from the band offsets, which have the functional's own error too. In our DFT code's HSE06 its barrier for holes from GaAs into amorphous HfO₂, as a mean over its interfaces, is 0.92 eV (38%) over the median of 3 laboratories' measurements, which span 0.8 eV. Over this study's defects the size checks average 0.02, 0.03 and 0.07 eV at charges 0, ±1 and ±2 (about 9, 3 and 6% of the initial-state changes), though far-reaching forms have none. At ±3 and ±4, where few have one, the correction for the defect's images averages 0.4 eV (25%). No higher charge has one, so those are the least sure. ", "notes": ["An unpaired electron splits the lines of the atoms that it lies on, and the values are of the mean.", "No value is given where it wasn't run, as r²SCAN's hole had drawn electrons into an empty level. That is so in HSE06 for As12 in charge 0.", "No value is given where the hole pulls an empty level under the filled ones, and draws electrons into it, which sudden photoemission need not do. That is so in r²SCAN and PBEsol for As12 in charge 0 and Ga10 in charge 0."], "conventions": "A shift is positive where the binding energy is higher, and counts from a layer's mean line in the clean stack: As 3d and Ga 2p from that of the GaAs. A mean line is that of the layer's regular inner atoms, with their mean initial state and the mean screening of up to three of them. A shift's initial-state part is that of the core's Kohn–Sham level in the ground state, and its final-state part is the rest, which comes from how the hole is screened. Each binding energy is calculated as a difference from the same line in a gas. A shift uses no measured value. The valence edge of GaAs is its bulk's, at the layer's middle in the clean stack, in each functional's own bands, and a crystal's includes spin–orbit coupling. Its distance from this cell's last filled level is our DFT code's, with r²SCAN's for PBEsol. A measurement from the Fermi level is higher by that level's height over the edge. An IAO charge is an atom's charge in our DFT code's intrinsic atomic orbitals, in HSE06, without the hole. Atoms keep their numbers in the clean stack. A depth counts from the plane that divides two layers, which an interface's own atoms can lie on either side of. Interface 1 is the upper (110) face of GaAs under HfO₂. Interface 2 is the lower (110) face of GaAs under HfO₂. Added atoms follow the last. A change is an atom's binding energy with the defect, less its own in the clean stack. Places in Å count from the defect's centre, with z across the layers. A size check is what a cell of twice the area, relaxed again, would add to a line's initial-state part, going by the potential at that atom in our DFT code's HSE06. The values don't include it.", "mean_lines_of_the_clean_stack": [{"line": "Ga 2p", "layer": "GaAs", "inner_atoms": 29, "of_which_a_hole_counts_in_the_mean": 1, "shift_eV": "the zero", "Ga 2p binding energy from the valence edge of GaAs, less that of gaseous GaCl₃ from the vacuum, eV": {"HSE06": -9.64, "r²SCAN": -9.39, "PBEsol": -9.11}, "standard_deviation_of_their_initial_state_shifts_in_PBEsol_eV": 0.05, "slope_of_the_layer's_initial_state_shifts_along_z_in_PBEsol_eV_per_nm": -0.11, "part of the line that is screening by the other layers, in the continuum model, eV": 0.02}, {"line": "As 3d", "layer": "GaAs", "inner_atoms": 31, "of_which_a_hole_counts_in_the_mean": 1, "shift_eV": "the zero", "As 3d binding energy from the valence edge of GaAs, less that of gaseous AsH₃ from the vacuum, eV": {"HSE06": -8.38, "r²SCAN": -8.25, "PBEsol": -7.93}, "standard_deviation_of_their_initial_state_shifts_in_PBEsol_eV": 0.05, "slope_of_the_layer's_initial_state_shifts_along_z_in_PBEsol_eV_per_nm": -0.11, "part of the line that is screening by the other layers, in the continuum model, eV": 0.02}], "the_same_atoms_in_the_clean_stack": [{"atom": "As12", "place": "1.2 Å into the GaAs from interface 2", "bonds_angstrom": {"H110": 1.497, "Ga11": 2.451, "Ga10": 2.472, "Ga21": 2.473}, "iao_charge": -0.05, "As 3d shift, eV": {"HSE06": 0.51, "r²SCAN": 0.52, "PBEsol": 0.43}, "parts_of_PBEsol's_shift_eV": {"initial_state": 0.15, "final_state": 0.28}}, {"atom": "Ga10", "place": "1.0 Å into the GaAs from interface 2", "bonds_angstrom": {"O108": 1.987, "As22": 2.434, "As9": 2.458, "As12": 2.472}, "iao_charge": 0.3, "Ga 2p shift, eV": {"HSE06": 0.39, "r²SCAN": 0.37, "PBEsol": 0.33}, "parts_of_PBEsol's_shift_eV": {"initial_state": 0.02, "final_state": 0.31}}], "with_the_defect": [{"charge": "0", "net_spin_moment_mu_B": 1, "hirshfeld_spins_in_dft's_HSE06": {"As12": 0.62}, "Fermi levels at which our DFT code's HSE06 has it lowest of the charges that stayed at the defect, in eV over the valence edge of GaAs where that layer comes nearest, in a gap of 1.25 eV": [0.0, 0.12], "place": "1.1 Å into the GaAs from interface 2", "atoms_with_a_hole": [{"atom": "As12", "which": "0.0 Å from the defect's centre", "place": "1.1 Å into the GaAs from interface 2", "bonds_angstrom": {"Ga11": 2.435, "Ga21": 2.469, "Ga10": 2.479}, "bond_angles_degrees": [106, 114, 117], "iao_charge": -0.04, "size_check_eV": 0.0}, {"atom": "Ga10", "which": "2.5 Å from the defect's centre", "place": "1.0 Å into the GaAs from interface 2", "bonds_angstrom": {"O108": 1.977, "As9": 2.456, "As22": 2.458, "As12": 2.479}, "iao_charge": 0.29, "Ga 2p shift, eV": {"HSE06": 0.34}, "change_eV": {"HSE06": -0.05}, "size_check_eV": 0.01}], "near_atoms_angstrom": {"As12": [0.0, 0.0, 0.0], "Ga11": [1.2, -2.12, 0.07], "Ga21": [-1.61, -0.05, 1.87], "Ga10": [1.35, 2.07, -0.13], "O161": [-1.5, -1.22, -2.44], "O108": [2.72, 1.57, -1.47], "O109": [2.47, -2.09, -1.48], "As22": [2.62, 1.94, 1.97], "As32": [-0.21, -0.09, 3.9], "As9": [-0.27, 3.87, -0.57], "As7": [-0.4, -3.92, -0.26], "As23": [2.65, -2.15, 2.01], "Hf152": [3.44, -0.29, -1.97], "As16": [-2.99, 1.96, 1.81], "As17": [-2.99, -2.08, 1.95], "Hf198": [-1.46, -0.2, -4.1], "O138": [-1.73, 1.76, -3.74]}, "PBEsol's initial-state changes of the near atoms' lines, with no hole, eV": {"As12 3d": -0.06, "Ga11 2p": -0.09, "Ga21 2p": -0.05, "Ga10 2p": -0.03, "O161 1s": -0.08, "O108 1s": -0.03, "O109 1s": -0.05, "As22 3d": 0.07, "As32 3d": 0.03, "As9 3d": -0.02, "As7 3d": -0.05, "As23 3d": 0.02, "Hf152 4f": -0.02, "As16 3d": -0.02, "As17 3d": -0.02, "Hf198 4f": -0.03, "O138 1s": -0.05}}, {"charge": "−1", "net_spin_moment_mu_B": 0, "Fermi levels at which our DFT code's HSE06 has it lowest of the charges that stayed at the defect, in eV over the valence edge of GaAs where that layer comes nearest, in a gap of 1.25 eV": [0.12, 1.25], "place": "0.7 Å into the GaAs from interface 2", "atoms_with_a_hole": [{"atom": "As12", "which": "0.0 Å from the defect's centre", "place": "0.7 Å into the GaAs from interface 2", "bonds_angstrom": {"Ga11": 2.421, "Ga10": 2.425, "Ga21": 2.456}, "bond_angles_degrees": [96, 104, 108], "iao_charge": -0.27, "As 3d shift, eV": {"HSE06": -0.77, "r²SCAN": -0.74, "PBEsol": -0.67}, "parts_of_PBEsol's_shift_eV": {"initial_state": -0.71, "final_state": 0.04}, "change_eV": {"HSE06": -1.28, "r²SCAN": -1.26, "PBEsol": -1.09}, "parts_of_PBEsol's_change_eV": {"initial_state": -0.86, "final_state": -0.23}, "size_check_eV": 0.01}, {"atom": "Ga10", "which": "2.4 Å from the defect's centre", "place": "1.1 Å into the GaAs from interface 2", "bonds_angstrom": {"O108": 2.04, "As12": 2.425, "As22": 2.44, "As9": 2.49}, "iao_charge": 0.26, "Ga 2p shift, eV": {"HSE06": -0.17, "r²SCAN": -0.16, "PBEsol": -0.14}, "parts_of_PBEsol's_shift_eV": {"initial_state": -0.42, "final_state": 0.28}, "change_eV": {"HSE06": -0.56, "r²SCAN": -0.53, "PBEsol": -0.47}, "parts_of_PBEsol's_change_eV": {"initial_state": -0.45, "final_state": -0.02}, "size_check_eV": 0.0}], "near_atoms_angstrom": {"As12": [0.0, 0.0, 0.0], "Ga11": [1.29, -2.0, 0.42], "Ga10": [1.47, 1.9, 0.31], "Ga21": [-1.31, -0.07, 2.08], "O161": [-1.62, -1.34, -2.15], "O108": [2.9, 1.51, -1.08], "O109": [2.63, -2.14, -1.12], "As9": [-0.07, 3.8, -0.17], "As7": [-0.22, -3.93, 0.1], "Hf152": [3.6, -0.34, -1.58], "Hf198": [-1.34, -0.27, -3.73], "As16": [-2.8, 1.89, 2.17], "O138": [-1.63, 1.69, -3.39], "As22": [2.81, 1.92, 2.35], "As17": [-2.79, -2.08, 2.29], "O105": [-3.72, 1.4, -1.37], "As32": [-0.05, -0.13, 4.22]}, "PBEsol's initial-state changes of the near atoms' lines, with no hole, eV": {"As12 3d": -0.86, "Ga11 2p": -0.4, "Ga10 2p": -0.45, "Ga21 2p": -0.35, "O161 1s": -0.27, "O108 1s": -0.32, "O109 1s": -0.31, "As9 3d": -0.31, "As7 3d": -0.25, "Hf152 4f": -0.19, "Hf198 4f": -0.11, "As16 3d": -0.22, "O138 1s": -0.16, "As22 3d": -0.23, "As17 3d": -0.21, "O105 1s": -0.19, "As32 3d": -0.2}}], "agreement_of_the_functionals_on_the_changes": {"margin": 0.1, "all methods": {"on_each_atom's_sign": {"agree": 2, "disagree": 0}, "on_each_pair's_order": {"agree": 1, "disagree": 0}}, "r²SCAN against HSE06": {"on_each_atom's_sign": {"agree": 2, "disagree": 0}, "on_each_pair's_order": {"agree": 1, "disagree": 0}, "mean_difference": 0.025, "mean_absolute_difference_as_percent_of_the_mean_size": 2.7, "mean_absolute_difference_in_changes_between_atoms_as_percent_of_their_mean_size": 1.4}, "PBEsol against HSE06": {"on_each_atom's_sign": {"agree": 2, "disagree": 0}, "on_each_pair's_order": {"agree": 1, "disagree": 0}, "mean_difference": 0.14, "mean_absolute_difference_as_percent_of_the_mean_size": 15.2, "mean_absolute_difference_in_changes_between_atoms_as_percent_of_their_mean_size": 13.9}}, "median minutes for one hole on 32 CPUs, with each functional starting from the last one's orbitals": {"PBEsol": 8.0, "r²SCAN": 8.0, "HSE06": 50.5}, "run_times": ["single points of the ground state in VASP, in PBEsol, then r²SCAN, then HSE06, 3 runs (216 to 217 atoms): 3,605 to 7,538 s each on 32 vCPUs (AMD EPYC, Intel Xeon).", "single points with a core hole in VASP, in PBEsol, then r²SCAN, then HSE06, 7 runs (216 to 217 atoms): 2,608 to 6,799 s each on 32 vCPUs (AMD EPYC, Intel Xeon).", "single points with a core hole in VASP, in PBEsol, then r²SCAN (216 atoms): 1,425 s on 32 vCPUs (Intel Xeon)."]}